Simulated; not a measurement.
{"formula": "LaPd3Ga9", "space_group": "C2/m", "property": "plasma frequency and Fermi velocity", "method": {"name": "r²SCAN", "program": "The DFT code and BoltzTraP2 26.3.1", "known_error": "In our tests on 28 metals, its plasma frequencies missed the measured ones by 13% in the median and were mostly too high, most of all in the magnets Fe and FeSn, at 1.7 and 2.6 times the measured."}, "notes": ["BoltzTraP2 interpolated the bands from 5905 irreducible k-points. The sums over the Fermi surface are at 300 K, without spin–orbit coupling. The plasma frequency is Drude's, unscreened. All electrons are taken to have one mean free path λ, which isn't calculated. Correlations that make electrons heavier are left out."], "structure": {"cell": {"a": 5.516, "b": 12.67, "c": 6.842, "beta": 111.74}, "sites": [["La", "2a", 0, 0, 0], ["Pd", "2d", 0, 0.5, 0.5], ["Pd", "4e", 0.25, 0.25, 0], ["Ga", "2c", 0, 0, 0.5], ["Ga", "8j", 0.1004, 0.391, 0.213], ["Ga", "8j", 0.1803, 0.18, 0.3475]], "relaxed_in": "r²SCAN", "starting_structure": "a calculated one from the Alexandria database"}, "values": {"plasma_frequency_eV": 4.31, "rms_fermi_velocity_1e5_m_per_s": 5.99, "resistivity_times_mean_free_path_1e-16_ohm_m2": 17.5, "lowest_plasma_frequency_eV": 4.13, "highest_plasma_frequency_eV": 4.62, "resistivity_times_mean_free_path_along_best_axis_1e-16_ohm_m2": 15.5, "resistivity_times_mean_free_path_along_worst_axis_1e-16_ohm_m2": 18.7}, "ground_state": {"method": "r²SCAN", "program": "dft", "energy_above_hull_meV_per_atom": 112, "magnetic_order": "none"}, "notes_on_the_results": {"notes": ["The plasma frequency is 4.62 eV at 6° from the normal to the bc plane, 4.15 along b and 4.13 at 6° from c, with a root mean square of 4.31. On their own k-mesh, these sums have 0.34 states per eV and atom at the Fermi level.", "The resistivity times λ is 15.5 × 10⁻¹⁶ Ω m² at 2° from the normal to the bc plane, 18.6 along b and 18.7 at 2° from c, with a harmonic mean of 17.5."]}, "run_times": {"this_property": ["r²SCAN single point with band energies, 13 runs (13 atoms, 240 k-points): from 13 s (bands at 275 k-points) to 92 s (bands at 1,476 k-points) on 16 vCPUs, summing to 10 min.", "BoltzTraP2, band interpolation and Boltzmann transport, 4 runs (13 atoms): from 4 s (6 bands, 125 irreducible k-points) to 23 s (7 bands, 2,050 irreducible k-points) on 4 vCPUs (AMD EPYC), summing to 41 s.", "BoltzTraP2, band interpolation and Boltzmann transport (13 atoms, 7 bands, 5,905 irreducible k-points): 65 s on 32 vCPUs (AMD EPYC).", "Together these used 3.3 vCPU-hours."]}}